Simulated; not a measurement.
{"formula": "Co3S4", "space_group": "Fd-3m", "property": "relaxed structure and ground state", "method": {"name": "revPBE", "program": "dft", "in_general": "The crystal is relaxed with density functional theory in a plane-wave PAW code, using revPBE, a GGA functional, with spin. DFT starts from a learned potential's guess (PET-MAD or PET-OMat) where that lies near the starting structure, and from the starting structure too where the guess goes far. A few collinear magnetic orders are tried wherever a moment survives, and the relaxation keeps the starting symmetry unless such an order lowers it. All this is at 0 K, for perfectly ordered crystals, without zero-point energy, spin–orbit coupling, a Hubbard U or long-range dispersion forces.", "caveats": ["The ground state's runs didn't search the filling of the open d or f shell, so a state of lower energy, perhaps with a gap, may have been missed."]}, "structure": {"origin_choice": 2, "cell": {"a": 9.404}, "sites": [["Co", "8a", 0.125, 0.125, 0.125], ["Co", "16d", 0.5, 0.5, 0.5], ["S", "32e", 0.259, 0.259, 0.259]], "relaxed_in": "revPBE", "starting_structure": "a measured one from the Crystallography Open Database", "before_relaxation": {"space_group": "Fd-3m", "origin_choice": 2, "cell": {"a": 9.401}, "sites": [["Co", "8a", 0.125, 0.125, 0.125], ["Co", "16d", 0.5, 0.5, 0.5], ["S", "32e", 0.26, 0.26, 0.26]]}}, "values": {"volume_Å3_per_atom": 14.85, "density_g_per_cm3": 4.87, "formation_energy_eV_per_atom": -0.348, "band_gap_eV": 0.0, "magnetic_order": "antiferromagnetic", "net_spin_moment_μB_per_formula_unit": 0.0, "largest_atomic_spin_moment_μB": 1.06}, "measured": ["Measured at an unlisted temperature: a = 9.401 Å (Lundqvist and Westgren, Zeitschrift für anorganische und allgemeine Chemie, 1938; COD 1011005). Cells that old were often given in kX units, and so may be 0.2% too short. The relaxed volume is 0.1% larger. In the measured cell, the relaxed fractional coordinates put every atom within 0.02 Å of its measured place."], "notes_on_the_results": {"notes": ["Relaxed Co₃S₄: space group Fd-3m, 14 atoms in the primitive cell, 14.85 Å³ per atom, 4.87 g/cm³", "Neighbours: Co1 has 4 S at 2.18 Å [CoS₄ tetrahedron]. Co2 has 6 S at 2.27 Å [CoS₆ octahedron, angles 86 to 94°]. S has 4 Co (1 at 2.18 and 3 at 2.27 Å). The shortest Co–Co distance is 3.32 Å.", "Formation energy: −0.348 eV per atom, from ferromagnetic hcp Co (space group P6_3/mmc) and orthorhombic S₈ (space group Fddd).", "Magnetism: antiferromagnetic, with no net moment. Spins are opposed in all of the Co1–Co1 pairs at 4.07 Å. The spins form alternating (100) layers, 2.4 Å apart. The moments within atomic spheres, whose radii are about 0.4 of each atom's shortest bond and so grow with it, are Co1 ±1.06 μB.", "This is the lowest state found from 11 collinear starts. On the structure relaxed from parallel spins, rougher runs with fewer k-points give the states these energies in meV per magnetic atom, by the share of Co1–Co1 pairs that are opposed: this order (all at 4.05 Å), −9.4; no moments, 0. With each relaxed and with the full k-points, this state lies 18.2 meV per magnetic atom below the state without moments. The atoms that count as magnetic here are 1/3 of the Co.", "Band gap (revPBE): none, so it is a metal. The density of states at the Fermi level, averaged over about 0.1 eV, is 0.49 per eV per atom."]}, "run_times": {"this_calculation": ["revPBE single point, 17 runs (14 atoms): from 5 s (6×6×6 k-mesh, light settings) to 18 s (5×5×5 k-mesh, spin-polarised, light settings) on 4 vCPUs, summing to 2.5 min.", "revPBE single point, 3 runs (28 atoms, spin-polarised): from 13 s to 23 s (both of those: 108 k-points, light settings) on 16 vCPUs (AMD EPYC), summing to 52 s.", "revPBE relaxation, 3 runs (14 atoms): from 11 s (6×6×6 k-mesh, 5 steps) to 24 s (5×5×5 k-mesh, spin-polarised, 6 steps) on 4 vCPUs (Intel Xeon), summing to 57 s.", "revPBE relaxation, 6 runs (spin-polarised): from 6 s (14 atoms, 6×6×6 k-mesh, 8 steps) to 32 s (28 atoms, 96 k-points, 6 steps) on 16 vCPUs (AMD EPYC), summing to 76 s.", "revPBE single point with band energies (14 atoms, 432 k-points, bands at 45 k-points, spin-polarised): 8 s on 16 vCPUs (AMD EPYC).", "Together these used 50 vCPU-minutes."]}}